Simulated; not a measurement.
{"formula": "Zr2Mn3Fe", "space_group": "Ama2", "property": "plasma frequency and Fermi velocity", "method": {"name": "r²SCAN", "program": "The DFT code and BoltzTraP2 26.3.1", "known_error": "In our tests on 28 metals, its plasma frequencies missed the measured ones by 13% in the median and were mostly too high, most of all in the magnets Fe and FeSn, at 1.7 and 2.6 times the measured."}, "notes": ["BoltzTraP2 interpolated the bands from 660 irreducible k-points. The sums over the Fermi surface are at 300 K, without spin–orbit coupling. The plasma frequency is Drude's, unscreened. All electrons are taken to have one mean free path λ, which isn't calculated. Correlations that make electrons heavier are left out.", "These are the figures of the magnetic order that is given, and can change much with that order.", "The remaining notes are on the crystal's structure and ground state.", "r²SCAN puts the magnetic metals Cr, Fe and Co too low in energy beside many of their compounds, so one that has been made can seem unstable, most of all where that element is among its competing phases.", "A non-collinear magnetic order, of which none was calculated, may be lower.", "r²SCAN can give a metal moments that are too large, or that the real one lacks, and can choose the wrong order.", "r²SCAN's large moments on Mn made several metals' volumes over 5% too large in our tests."], "caution": "The crystal's structure or ground state is in some doubt; see the notes after the results.", "structure": {"cell": {"a": 8.479, "b": 8.976, "c": 5.057}, "sites": [["Zr", "8c", 0.0617, 0.1693, 0], ["Mn", "4b", 0.25, 0.1681, 0.4876], ["Mn", "4b", 0.25, 0.4171, 0.7046], ["Mn", "4b", 0.25, 0.421, 0.212], ["Fe", "4a", 0, 0, 0.4728]], "relaxed_in": "r²SCAN", "starting_structure": "a calculated one from the Alexandria database"}, "values": {"plasma_frequency_eV": 1.43, "rms_fermi_velocity_1e5_m_per_s": 1.23, "resistivity_times_mean_free_path_1e-16_ohm_m2": 31.9, "lowest_plasma_frequency_eV": 1.23, "highest_plasma_frequency_eV": 1.72, "resistivity_times_mean_free_path_along_best_axis_1e-16_ohm_m2": 22.7, "resistivity_times_mean_free_path_along_worst_axis_1e-16_ohm_m2": 41.0}, "ground_state": {"method": "r²SCAN", "program": "dft", "energy_above_hull_meV_per_atom": 70, "magnetic_order": "antiferromagnetic"}, "notes_on_the_results": {"notes": ["The plasma frequency is 1.72 eV along c, 1.30 along a and 1.23 along b, with a root mean square of 1.43. On their own k-mesh, these sums have 0.83 states per eV and atom at the Fermi level.", "The resistivity times λ is 22.7 × 10⁻¹⁶ Ω m² along c, 39.2 along a and 41.0 along b, with a harmonic mean of 31.9.", "The remaining notes are on the crystal's structure and ground state.", "The crystal's relaxation began in space group P6_3/mmc with 12 atoms in the primitive cell, and didn't keep that symmetry.", "Against the structure on which the magnetic orders were first compared, the lowest one's relaxation strains the crystal by up to 3.4% and shifts atoms by up to 0.14 Å."]}, "run_times": {"this_property": ["r²SCAN single point with band energies, 12 runs (24 atoms, 224 k-points, spin-polarised): from 2.0 min (bands at 48 k-points) to 8.4 min (bands at 160 k-points) on 16 vCPUs, summing to 55 min.", "BoltzTraP2, band interpolation and Boltzmann transport, 4 runs (24 atoms, 30 bands): from 6 s (252 irreducible k-points) to 11 s (660 irreducible k-points) on 4 vCPUs (AMD EPYC), summing to 32 s.", "Together these used 15 vCPU-hours."]}}